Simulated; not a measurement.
{"material": "Co(0001) on AlF₃(01−12) (rhombohedral trifluoride structure)", "family": "metal films on oxides and halides", "design": {"metal": "Co(0001)", "substrate": "AlF3(01-12)"}, "interface": "Co(0001) on AlF₃(01−12) (rhombohedral trifluoride structure)", "metal_structure": "hcp", "model": "A clean film on a clean face, at 0 K. It is strained to a common cell with at least six of its atoms to a layer, and never to a smaller one or a multiple of that, even where the two lattices match, so it usually meets the face at many different sites. The work of adhesion is the work to part them, or twice the metal's surface energy if that is less. The contact angle follows from it by the Young–Dupré equation.", "method": "r²SCAN+rVV10 with PAW at 450 eV, in the DFT code. The learned potential PET-MAD searched for the face's reconstruction and the film's placing, and DFT relaxed the lowest that it found, with the ceramic's lower half held and the film's outer layers rigid. There is no dipole correction. Each material's crystal and surface energy, and an insulator's band edges, were calculated once beforehand, and aren't among this design's timed runs.", "check_against_measurements": {"summary": "The work of adhesion was compared with published wetting, mostly read at second hand (Harding 1970, Ogino 1973, Li 1992, Gladkikh 2015, and others). Nearly all is of liquid drops, whose works were divided by 0.78, the median ratio of the liquids' measured tensions to the calculated surface energies. On 46 pairs, changes were 0.73 J/m² off, against 0.84 for predicting none, but changes of substrate alone were no better than predicting none, and Fe, Co and Ni on silica came out about 1 J/m² too low. So the least change is supported only for a change of metal. A single contact angle, fitted to all pairs, does better, at 0.60. Pairs that reacted in the laboratory were left out, though some are allowed here, such as Ti on MgO. The angle was not scored, and the height and the barrier are unchecked. Three pairs that were found later, on Y₂O₃ and BaTiO₃, were missed by 0.4 to 0.6 J/m², and leave those figures nearly as they are. Only 16 of the listed crystals were compared, so the rest are unchecked, as are films of Sb, Bi and compounds.", "properties": {"work of adhesion": {"bar": "missed, with an error in a change of 0.73 J/m² where at most 0.45 was allowed, and 73% of signs right where 80% were needed", "least_change_taken_as_resolved": "0.8 J/m²"}}, "failed": {"a work of adhesion's change between two substrates": "an error in a change of 0.68 J/m², against a bar of 0.45 and 0.60 for predicting no change"}}, "warnings": ["This face is polar, so half of its outermost plane was moved to the slab's other side. A real one may be compensated otherwise.", "The pair was screened for reactions by a potential with no spin, which can miss this metal's."], "work_of_adhesion_J_per_m2": 0.45, "work_to_part_J_per_m2": 0.45, "work_to_part_before_sides_relax_J_per_m2": 0.54, "work_to_part_by_PET_MAD_J_per_m2": 0.33, "contact_angle_degrees": 145, "metal_surface_energy_J_per_m2": 2.55, "ceramic_surface_energy_mean_of_both_faces_J_per_m2": 1.2, "first_layer_above_highest_ceramic_atom_angstrom": 2.1, "first_layer_to_nearest_ceramic_atom": {"Co–F": {"least_angstrom": 2.08, "mean_angstrom": 2.88}, "Co–Al": {"least_angstrom": 3.7, "mean_angstrom": 4.05}}, "in_the_top_angstrom_of_a_cell_of_the_bare_face": "1 F", "area_angstrom2": 72.1, "film_principal_strains": [0.033, -0.0528], "angle_as_laid_between_film_shortest_in_plane_bond_and_face_shortest_repeat_degrees": 0.0, "k_mesh": [5, 2, 1], "electron_barrier_with_HSE06_edges_eV": 2.29, "ceramic_HSE06_gap_on_its_mesh_eV": 10.71, "barrier_range_over_the_middle_atoms_eV": 1.2, "barrier_definition": "The bulk's HSE06 conduction edge, lined up on the electrostatic potential at the slab's middle atoms, less the slab's r²SCAN+rVV10 Fermi level. The range is the span of those atoms' line-ups. That span is between single sites of a thin, relaxed slab, and isn't the mean's error. In 173 test designs the innermost atoms alone moved the mean by at most about 0.25 eV.", "bulk_HSE06_and_r2SCAN_edges_seconds_on_16_CPUs": 45, "crystals": ["AlF₃ is indexed in R-3c, with a = 4.802 Å, c = 12.491 Å, as DFT relaxed it. It started from the Crystallography Open Database's entry 1000467, which PET-MAD relaxed first."], "structure_relaxed_by_PET_MAD": {"cell_angstrom": [[4.802, 0.0, 0.0], [0.0, 15.007, 0.0], [0.0, 0.0, 29.279]], "elements": ["F", "F", "F", "F", "F", "F", "F", "F", "F", "Al", "Al", "Al", "Al", "Al", "Al", "F", "F", "F", "F", "F", "F", "F", "F", "F", "F", "F", "F", "F", "F", "F", "F", "F", "F", "Al", "Al", "Al", "Al", "Al", "Al", "F", "F", "F", "F", "F", "F", "F", "F", "F", "F", "F", "F", "F", "F", "F", "F", "F", "F", "Al", "Al", "Al", "Al", "Al", "Al", "F", "F", "F", "F", "F", "F", "F", "F", "F", "Co", "Co", "Co", "Co", "Co", "Co", "Co", "Co", "Co", "Co", "Co", "Co", "Co", "Co", "Co", "Co", "Co", "Co", "Co", "Co", "Co", "Co", "Co", "Co", "Co", "Co", "Co", "Co", "Co", "Co", "Co", "Co", "Co", "Co", "Co", "Co", "Co", "Co", "Co", "Co", "Co", "Co", "Co", "Co", "Co", "Co", "Co", "Co", "Co", "Co", "Co", "Co", "Co", "Co", "Co", "Co"], "positions_angstrom": [[2.884, 2.199, 5.5], [2.884, 7.201, 5.5], [2.884, 12.204, 5.5], [1.29, 0.629, 6.813], [1.29, 5.631, 6.813], [1.29, 10.633, 6.813], [0.893, 3.173, 6.856], [0.893, 8.175, 6.856], [0.893, 13.177, 6.856], [0.002, 4.584, 7.382], [0.002, 9.586, 7.382], [0.002, 14.588, 7.382], [2.368, 2.1, 7.082], [2.368, 7.102, 7.082], [2.368, 12.104, 7.082], [3.357, 3.596, 7.564], [3.357, 8.598, 7.564], [3.357, 13.6, 7.564], [3.769, 0.99, 7.54], [3.769, 5.992, 7.54], [3.769, 10.994, 7.54], [1.941, 2.004, 8.924], [1.941, 7.006, 8.924], [1.941, 12.009, 8.924], [0.547, 4.514, 9.027], [0.547, 9.516, 9.027], [0.547, 14.518, 9.027], [3.844, 2.928, 10.357], [3.844, 7.931, 10.357], [3.844, 12.933, 10.357], [3.358, 0.427, 10.357], [3.358, 5.43, 10.357], [3.358, 10.432, 10.357], [2.401, 1.911, 10.707], [2.401, 6.913, 10.707], [2.401, 11.916, 10.707], [0.0, 4.412, 10.707], [0.0, 9.414, 10.707], [0.0, 14.417, 10.707], [1.439, 3.378, 11.108], [1.439, 8.381, 11.113], [1.436, 13.38, 11.113], [0.972, 0.885, 11.113], [0.968, 5.891, 11.108], [0.97, 10.89, 11.115], [4.339, 4.324, 12.516], [4.332, 9.304, 12.514], [4.32, 14.324, 12.504], [2.963, 1.802, 12.424], [2.929, 6.8, 12.444], [2.958, 11.817, 12.417], [1.42, 0.272, 13.941], [1.414, 5.28, 14.006], [1.414, 10.293, 13.939], [0.948, 2.675, 13.842], [0.97, 7.714, 13.977], [0.935, 12.698, 13.881], [4.776, 4.179, 14.284], [4.763, 9.232, 14.283], [4.76, 14.216, 14.263], [2.425, 1.718, 14.072], [2.438, 6.716, 14.114], [2.413, 11.741, 14.061], [3.281, 3.163, 14.591], [3.325, 8.154, 14.616], [3.281, 13.184, 14.578], [3.762, 0.702, 14.627], [3.775, 5.675, 14.644], [3.742, 10.72, 14.599], [0.495, 3.931, 15.904], [0.424, 9.221, 15.933], [0.482, 14.072, 15.885], [1.145, 7.586, 17.965], [3.512, 7.62, 17.973], [2.573, 9.822, 17.966], [1.508, 11.908, 17.935], [4.974, 9.783, 17.863], [3.872, 11.922, 17.95], [2.872, 14.085, 17.976], [1.841, 16.223, 17.932], [5.279, 14.061, 17.86], [4.212, 16.228, 17.94], [3.172, 18.332, 17.954], [2.221, 20.527, 17.942], [5.596, 18.37, 17.864], [4.607, 20.564, 17.967], [2.353, 6.887, 19.839], [4.752, 6.883, 19.856], [3.766, 9.058, 19.826], [2.7, 11.193, 19.849], [1.351, 9.041, 19.837], [5.092, 11.144, 19.802], [4.092, 13.332, 19.828], [3.043, 15.483, 19.85], [1.664, 13.324, 19.823], [5.432, 15.439, 19.815], [4.417, 17.607, 19.822], [3.394, 19.75, 19.844], [1.991, 17.617, 19.795], [5.792, 19.745, 19.832], [1.177, 7.628, 21.776], [3.578, 7.628, 21.776], [2.549, 9.772, 21.776], [1.52, 11.916, 21.776], [4.95, 9.772, 21.776], [3.921, 11.916, 21.776], [2.892, 14.06, 21.776], [1.863, 16.203, 21.776], [5.293, 14.06, 21.776], [4.264, 16.203, 21.776], [3.235, 18.347, 21.776], [2.206, 20.491, 21.776], [5.636, 18.347, 21.776], [4.607, 20.491, 21.776], [2.321, 6.914, 23.779], [4.721, 6.914, 23.779], [3.692, 9.058, 23.779], [2.664, 11.201, 23.779], [1.292, 9.058, 23.779], [5.064, 11.201, 23.779], [4.035, 13.345, 23.779], [3.006, 15.489, 23.779], [1.635, 13.345, 23.779], [5.407, 15.489, 23.779], [4.378, 17.633, 23.779], [3.35, 19.776, 23.779], [1.978, 17.633, 23.779], [5.75, 19.776, 23.779]]}, "structure_relaxed_by_DFT": {"cell_angstrom": [[4.802, 0.0, 0.0], [0.0, 15.007, 0.0], [0.0, 0.0, 29.279]], "elements": ["F", "F", "F", "F", "F", "F", "F", "F", "F", "Al", "Al", "Al", "Al", "Al", "Al", "F", "F", "F", "F", "F", "F", "F", "F", "F", "F", "F", "F", "F", "F", "F", "F", "F", "F", "Al", "Al", "Al", "Al", "Al", "Al", "F", "F", "F", "F", "F", "F", "F", "F", "F", "F", "F", "F", "F", "F", "F", "F", "F", "F", "Al", "Al", "Al", "Al", "Al", "Al", "F", "F", "F", "F", "F", "F", "F", "F", "F", "Co", "Co", "Co", "Co", "Co", "Co", "Co", "Co", "Co", "Co", "Co", "Co", "Co", "Co", "Co", "Co", "Co", "Co", "Co", "Co", "Co", "Co", "Co", "Co", "Co", "Co", "Co", "Co", "Co", "Co", "Co", "Co", "Co", "Co", "Co", "Co", "Co", "Co", "Co", "Co", "Co", "Co", "Co", "Co", "Co", "Co", "Co", "Co", "Co", "Co", "Co", "Co", "Co", "Co", "Co", "Co"], "positions_angstrom": [[2.884, 2.199, 5.5], [2.884, 7.201, 5.5], [2.884, 12.204, 5.5], [1.29, 0.629, 6.813], [1.29, 5.631, 6.813], [1.29, 10.633, 6.813], [0.893, 3.173, 6.856], [0.893, 8.175, 6.856], [0.893, 13.177, 6.856], [0.002, 4.584, 7.382], [0.002, 9.586, 7.382], [0.002, 14.588, 7.382], [2.368, 2.1, 7.082], [2.368, 7.102, 7.082], [2.368, 12.104, 7.082], [3.357, 3.596, 7.564], [3.357, 8.598, 7.564], [3.357, 13.6, 7.564], [3.769, 0.99, 7.54], [3.769, 5.992, 7.54], [3.769, 10.994, 7.54], [1.941, 2.004, 8.924], [1.941, 7.006, 8.924], [1.941, 12.009, 8.924], [0.547, 4.514, 9.027], [0.547, 9.516, 9.027], [0.547, 14.518, 9.027], [3.844, 2.928, 10.357], [3.844, 7.931, 10.357], [3.844, 12.933, 10.357], [3.358, 0.427, 10.357], [3.358, 5.43, 10.357], [3.358, 10.432, 10.357], [2.401, 1.911, 10.707], [2.401, 6.913, 10.707], [2.401, 11.916, 10.707], [0.0, 4.412, 10.707], [0.0, 9.414, 10.707], [0.0, 14.417, 10.707], [1.443, 3.387, 11.065], [1.443, 8.389, 11.065], [1.443, 13.391, 11.065], [0.962, 0.897, 11.063], [0.961, 5.899, 11.063], [0.962, 10.901, 11.063], [4.342, 4.319, 12.465], [4.346, 9.319, 12.468], [4.337, 14.326, 12.464], [2.923, 1.818, 12.412], [2.916, 6.82, 12.414], [2.922, 11.819, 12.41], [1.406, 0.309, 13.85], [1.406, 5.311, 13.862], [1.409, 10.31, 13.862], [0.962, 2.727, 13.849], [0.961, 7.732, 13.872], [0.956, 12.726, 13.832], [4.784, 4.227, 14.247], [4.782, 9.238, 14.256], [4.782, 14.232, 14.244], [2.414, 1.74, 14.101], [2.415, 6.744, 14.105], [2.411, 11.748, 14.096], [3.319, 3.185, 14.537], [3.321, 8.189, 14.538], [3.312, 13.193, 14.535], [3.758, 0.702, 14.563], [3.76, 5.703, 14.558], [3.758, 10.713, 14.555], [0.507, 4.132, 15.858], [0.494, 9.158, 15.874], [0.525, 14.12, 15.84], [1.196, 7.613, 17.923], [3.58, 7.625, 18.005], [2.552, 9.781, 18.019], [1.516, 11.911, 17.987], [4.939, 9.759, 17.915], [3.892, 11.901, 17.999], [2.863, 14.061, 18.043], [1.848, 16.239, 17.989], [5.272, 14.055, 17.918], [4.213, 16.206, 18.011], [3.223, 18.362, 18.03], [2.227, 20.519, 17.997], [5.642, 18.335, 17.799], [4.602, 20.488, 18.01], [2.436, 6.846, 19.945], [4.85, 6.84, 19.921], [3.814, 8.999, 19.924], [2.763, 11.134, 19.955], [1.398, 8.981, 19.902], [5.163, 11.11, 19.923], [4.154, 13.276, 19.92], [3.127, 15.42, 19.98], [1.731, 13.267, 19.936], [5.518, 15.396, 19.91], [4.537, 17.577, 19.896], [3.478, 19.718, 19.968], [2.112, 17.557, 19.944], [5.877, 19.676, 19.879], [1.115, 7.659, 21.978], [3.516, 7.659, 21.978], [2.487, 9.802, 21.978], [1.458, 11.946, 21.978], [4.888, 9.802, 21.978], [3.859, 11.946, 21.978], [2.83, 14.09, 21.978], [1.801, 16.234, 21.978], [5.23, 14.09, 21.978], [4.202, 16.234, 21.978], [3.173, 18.378, 21.978], [2.144, 20.521, 21.978], [5.574, 18.378, 21.978], [4.545, 20.521, 21.978], [2.258, 6.944, 23.982], [4.659, 6.944, 23.982], [3.63, 9.088, 23.982], [2.601, 11.232, 23.982], [1.229, 9.088, 23.982], [5.002, 11.232, 23.982], [3.973, 13.375, 23.982], [2.944, 15.519, 23.982], [1.572, 13.375, 23.982], [5.345, 15.519, 23.982], [4.316, 17.663, 23.982], [3.287, 19.807, 23.982], [1.915, 17.663, 23.982], [5.688, 19.807, 23.982]]}, "run_times": ["search of a film's placings with PET-MAD (128 atoms): 97 s on 16 vCPUs (AMD EPYC).", "r²SCAN+rVV10 relaxation of a slab (128 atoms): 953 s on 60 vCPUs (AMD EPYC).", "r²SCAN+rVV10 relaxation of a slab, 4 runs (56 to 72 atoms): 55 to 1,369 s each on 16 vCPUs (AMD EPYC, Intel Xeon).", "r²SCAN+rVV10 levels of a slab (128 atoms): 80 s on 60 vCPUs (AMD EPYC)."]}